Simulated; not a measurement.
{"formula": "CaBi3O6", "space_group": "R-3", "property": "plasma frequency and Fermi velocity", "method": {"name": "r²SCAN", "program": "The DFT code and BoltzTraP2 26.3.1", "known_error": "In our tests on 28 metals, its plasma frequencies missed the measured ones by 13% in the median and were mostly too high, most of all in the magnets Fe and FeSn, at 1.7 and 2.6 times the measured."}, "notes": ["BoltzTraP2 interpolated the bands from 342 irreducible k-points. The sums over the Fermi surface are at 300 K, without spin–orbit coupling. The plasma frequency is Drude's, unscreened. All electrons are taken to have one mean free path λ, which isn't calculated. Correlations that make electrons heavier are left out."], "caution": "Some of these results are doubtful; see the notes after them.", "structure": {"cell": {"a": 9.705, "c": 11.803}, "sites": [["Ca", "3a", 0, 0, 0], ["Ca", "3b", 0, 0, 0.5], ["Bi", "18f", 0.0282, 0.2637, 0.2153], ["O", "18f", -0.0282, 0.2011, 0.4008], ["O", "18f", 0.0395, 0.1889, 0.8619]], "relaxed_in": "r²SCAN", "starting_structure": "a calculated one from the Alexandria database"}, "values": {"plasma_frequency_eV": 2.72, "rms_fermi_velocity_1e5_m_per_s": 4.34, "resistivity_times_mean_free_path_1e-16_ohm_m2": 29.2, "lowest_plasma_frequency_eV": 1.05, "highest_plasma_frequency_eV": 4.48, "resistivity_times_mean_free_path_along_best_axis_1e-16_ohm_m2": 11.2, "resistivity_times_mean_free_path_along_worst_axis_1e-16_ohm_m2": 150}, "ground_state": {"method": "r²SCAN", "program": "dft", "energy_above_hull_meV_per_atom": 93, "magnetic_order": "none"}, "notes_on_the_results": {"notes": ["The plasma frequency is 1.05 eV in the ab plane and 4.48 along c, with a root mean square of 2.72. On their own k-mesh, these sums have 0.24 states per eV and atom at the Fermi level.", "The resistivity times λ is 150 × 10⁻¹⁶ Ω m² in the ab plane and 11.2 along c, with a harmonic mean of 29.2.", "Its free electrons move almost only along one direction. Such a metal often opens a gap by a Peierls distortion, which needs a larger cell or less symmetry than the relaxation allows.", "The remaining notes are on the crystal's structure and ground state.", "By the formula's charges, its Bi has a partly filled s shell, so in the real crystal those ions may split into two valences and open a gap. In our tests BaBiO₃, SrBiO₃ and BiO₂ were metals with one Bi site, but had gaps in lower forms with two."]}, "run_times": {"this_property": ["r²SCAN single point with band energies, 5 runs (20 atoms, 128 k-points): from 13 s (bands at 46 k-points) to 29 s (bands at 320 k-points) on 16 vCPUs (AMD EPYC), summing to 1.7 min.", "BoltzTraP2, band interpolation and Boltzmann transport, 3 runs (20 atoms, 4 bands): from 2 s (46 irreducible k-points) to 2 s (342 irreducible k-points) on 4 vCPUs (AMD EPYC), summing to 6 s.", "Together these used 28 vCPU-minutes."]}}